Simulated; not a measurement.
{"formula": "Y3Ru2Ga4", "space_group": "C2/m", "property": "optical response and colour of a metal", "method": {"name": "r²SCAN", "program": "dft", "known_error": "In our tests on 21 metals, its reflectance near 633 nm missed the measured one by 4 percentage points in the median, but by 19 to 28 in copper, TiN and AuAl₂, and in an earlier test by 38 in VN."}, "notes": ["The spectrum is that of independent particles, without local fields or spin–orbit coupling. The free electrons' damping isn't calculated, but taken as 0.1 eV. The transitions between bands are smeared by 0.1 eV, and their lifetimes, which would smooth peaks and dips, are left out.", "A reflectance is a flat surface's at normal incidence, and the colour is that of its mirror reflection in daylight. They and ε are means over polarisations. The film is free-standing and has that mean ε, and the sunlight is AM1.5G. The sphere is far smaller than the wavelength, and a value for a range is a mean over photon energy.", "The lowest plasmon is taken as the first energy at which ε₁ rises through zero with an ε₂ under 2, or under 5 if that zero is sharp. The strongest peak of energy loss can lie far higher. Over 8 eV ε₁ often grazes zero, so the plasmon can be many eV wide, and another zero could have counted. Its energy hasn't been tested against measurement."], "structure": {"cell": {"a": 10.37, "b": 4.308, "c": 8.303, "beta": 105.07}, "sites": [["Y", "2a", 0, 0, 0], ["Y", "4i", 0.3817, 0, 0.6224], ["Ru", "4i", 0.2903, 0, 0.2399], ["Ga", "4i", 0.097, 0, 0.65], ["Ga", "4i", 0.296, 0, 0.9389]], "relaxed_in": "r²SCAN", "starting_structure": "a calculated one from the Alexandria database"}, "values": {"unscreened_plasma_energy_of_free_electrons_eV": 2.59, "least_unscreened_plasma_energy_over_polarisations_eV": 1.92, "polarisation_of_plasmon_and_onset": "in the direction in which the crystal conducts best", "lowest_plasmon_eV": 14.59, "interband_onset_eV": null, "reflectance_percent": {"450 nm": 48, "550 nm": 54, "633 nm": 56, "650 nm": 56}, "permittivity_at_633_nm": {"ε1": -2.8, "ε2": 19}, "interband_ε2": {"0.5 eV": 68, "0.75 eV": 46, "1 eV": 33, "1.25 eV": 28, "1.5 eV": 25, "2 eV": 18, "3 eV": 10, "5 eV": 8.0}, "plasmonic_quality_−ε1/ε2_at_633_nm": 0.15, "colour_CIELAB": {"L*": 78, "a*": -1, "b*": 6, "C*": 6}, "sunlight_absorbed_by_an_opaque_piece_percent": 44, "daylight_through_a_10_nm_film_percent": 27, "width_of_hyperbolic_range_eV": 0.0, "absorption_of_a_small_sphere_in_water_um2_per_um3": {"400 to 700 nm": 19, "700 to 1350 nm": 5.3}, "mean_interband_ε2_from_800_to_2500_nm": 37}, "ground_state": {"method": "r²SCAN", "program": "dft", "energy_above_hull_meV_per_atom": 55, "magnetic_order": "none"}, "notes_on_the_results": {"notes": ["The free electrons' plasma energy is 2.59 eV (3.4 along b, 2.2 at 30° from c and 1.9 at 15° from a). The plasmon is given for light polarised in the direction in which the crystal conducts best. That polarisation's ε₁ first rises through zero at 3.15 eV, but with an ε₂ of 8.7 that is too damped to count as a plasmon. The lowest zero that is sharp, or has little loss, is the plasmon at 14.59 eV.", "For light polarised in the direction in which the crystal conducts best, the ε₂ of the transitions between bands is already over 1 at 0.3 eV, the lowest energy that is looked at, so no onset is given. A clear window, in which it stays under 1 just above the plasmon, is looked for only where the plasmon lies under 5 eV.", "At 633 nm, by axis, ε is −7.1 + 17i along b, −5.9 + 25i at 26° from c and 4.5 + 15i at 11° from a. Depending on the polarisation, the reflectance runs from 45 to 62%, a contrast of 17 points.", "The absorption of a small sphere of it in water has no strong, clear peak between 0.5 and 5 eV, but rises to 49 μm² per μm³ by 5 eV. The sphere's plasmon needs ε₁ near −3.5 and a small ε₂.", "From 0.3 eV, the lowest energy that is looked at, to 4.30 eV, ε₁ is negative for one polarisation and positive for another, and that is the widest of several such stretches. But to count as hyperbolic it has to be larger in size than ε₂ in both, and no such range is 0.05 eV wide. Within that stretch it comes nearest at 0.59 eV, where ε is −39 + 79i along b and 26 + 54i at 35° from c.", "The remaining notes are on the crystal's structure and ground state.", "Another structure of this formula, one from Alexandria in space group C2/m too but with its atoms arranged differently, lies 33 meV per atom below the crystal."]}, "run_times": {"this_property": ["r²SCAN single point with independent-particle optics (9 atoms, 384 k-points, 192-point k-mesh for the optics, 136 bands, k·p interpolation between the k-points): 30 s on 16 vCPUs (AMD EPYC)."]}}